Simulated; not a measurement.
{"material": "amorphous LaTaO₄ on 4H-SiC", "family": "amorphous insulators on GaN and silicon carbide", "design": {"channel": "4H-SiC", "host": "La", "guest": "Ta", "share": 0.5, "nitrogen": 0}, "what": "one periodic stack of amorphous LaTaO₄ and 4H-SiC(0001), with two interfaces", "formula": "La15Ta15C120H24O72Si120", "method": "Quenched from the melt with the learned potential PET-MAD, and partly relaxed in r²SCAN with the channel's inner planes held. The barriers use this stack's line-up, HSE06 edges for the channel, and dielectric-dependent PBE0 edges for the vibrating glass. The channel is two mirrored halves, whose backs are capped with hydrogen and face each other across a gap.", "check_against_measurements": {"summary": "Barriers for holes were compared with 18 photoemission values from three groups, mostly of simple oxides on GaN. A change of insulator within one group's values was 0.63 eV off, against 1.03 eV for predicting no change, but among the metal oxides alone it was hardly better than predicting no change. Barriers for electrons failed the same check (1.6 eV off, no better than no change), and oxynitrides, the interface's own dipole and the other properties are unchecked.", "properties": {"barrier for holes": {"bar": "missed, with an error in a change of 0.63 eV, where 0.5 was allowed and predicting no change gives 1.03", "least_change_taken_as_resolved": "0.65 eV"}}, "failed": {"barrier for electrons": "an error in a change of 1.63 eV, against a bar of 0.50 and 1.60 for predicting no change"}}, "known_limit": "Against 12 measured cases on GaN and SiC, ten of this method's conduction edges were within about 0.8 eV, as often high as low. MgO's was about 3 eV too low, and that of an oxide of Al and Ti 1.5 eV too high. So a change in the barrier for electrons between insulators was no better than predicting none.", "caveats": ["By our own rule, a cell is partly crystallised if its cations' strongest Bragg peak is over half a perfect crystal's. Glassy ones have 0.15 to 0.4 of it, and some lie between.", "The hybrid's gaps of these glasses can miss those of real films by about 2 eV either way. Silica's is 9.9 eV against a measured 8.9 (Afanas'ev and Stesmans, 2000), and MgO's barriers on GaN are 2.3 eV for holes and 0.1 for electrons, against a measured 1.2 and 2.8 (Supardan and colleagues, 2019)."], "quench_ps": 13.8, "partly_crystallised": false, "strongest_bragg_peak_of_the_cations": 0.351, "barriers_ev": {"electrons": 0.532, "holes": 2.128}, "r2scan_gap_at_one_k_point_ev": 2.552, "largest_force_left_ev_angstrom": 0.031, "structure_from_learned_potential": {"lattice_angstrom": [[9.228, 5.328, 0.0], [-9.228, 5.328, 0.0], [0.0, 0.0, 44.894]], "sites_fractional": [["Si", 0.9974, 0.4994, 0.6103], ["Si", 0.1644, 0.8299, 0.6106], ["Si", 0.9965, 0.0038, 0.6088], ["Si", 0.1636, 0.333, 0.6092], ["Si", 0.3302, 0.6655, 0.6089], ["Si", 0.3266, 0.1637, 0.6113], ["Si", 0.4985, 0.5023, 0.6097], ["Si", 0.6633, 0.8316, 0.6105], ["Si", 0.4988, 0.0016, 0.6104], ["Si", 0.665, 0.3316, 0.6119], ["Si", 0.8286, 0.6683, 0.6129], ["Si", 0.8304, 0.1657, 0.6091], ["C", 0.1632, 0.6648, 0.5958], ["C", 0.3302, 0.9983, 0.5972], ["C", 0.1651, 0.1681, 0.5955], ["C", 0.3311, 0.4995, 0.596], ["C", 0.4976, 0.8336, 0.5969], ["C", 0.4976, 0.3322, 0.5978], ["C", 0.6657, 0.6672, 0.5963], ["C", 0.8274, 0.9984, 0.5958], ["C", 0.6645, 0.167, 0.5962], ["C", 0.8306, 0.5014, 0.5982], ["C", 0.9976, 0.8329, 0.5977], ["C", 0.9971, 0.3334, 0.596], ["Si", 0.1658, 0.6663, 0.554], ["Si", 0.3326, 0.9997, 0.5547], ["Si", 0.1668, 0.1671, 0.554], ["Si", 0.3329, 0.4997, 0.554], ["Si", 0.4999, 0.8337, 0.5544], ["Si", 0.4997, 0.333, 0.555], ["Si", 0.6671, 0.6669, 0.5544], ["Si", 0.8319, 0.9995, 0.554], ["Si", 0.6662, 0.1669, 0.5543], ["Si", 0.8326, 0.5005, 0.5551], ["Si", 0.9993, 0.8327, 0.5549], ["Si", 0.9995, 0.3334, 0.554], ["C", 0.1667, 0.5, 0.5404], ["C", 0.3333, 0.8333, 0.5404], ["C", 0.1667, 1.0, 0.5404], ["C", 0.3333, 0.3333, 0.5404], ["C", 0.5, 0.6667, 0.5404], ["C", 0.5, 0.1667, 0.5404], ["C", 0.6667, 0.5, 0.5404], ["C", 0.8333, 0.8333, 0.5404], ["C", 0.6667, 1.0, 0.5404], ["C", 0.8333, 0.3333, 0.5404], ["C", 0.0, 0.6667, 0.5404], ["C", 0.0, 0.1667, 0.5404], ["Si", 0.1667, 0.5, 0.4982], ["Si", 0.3333, 0.8333, 0.4982], ["Si", 0.1667, 1.0, 0.4982], ["Si", 0.3333, 0.3333, 0.4982], ["Si", 0.5, 0.6667, 0.4982], ["Si", 0.5, 0.1667, 0.4982], ["Si", 0.6667, 0.5, 0.4982], ["Si", 0.8333, 0.8333, 0.4982], ["Si", 0.6667, 1.0, 0.4982], ["Si", 0.8333, 0.3333, 0.4982], ["Si", 0.0, 0.6667, 0.4982], ["Si", 0.0, 0.1667, 0.4982], ["C", 0.1667, 0.6667, 0.4842], ["C", 0.3333, 0.0, 0.4842], ["C", 0.1667, 0.1667, 0.4842], ["C", 0.3333, 0.5, 0.4842], ["C", 0.5, 0.8333, 0.4842], ["C", 0.5, 0.3333, 0.4842], ["C", 0.6667, 0.6667, 0.4842], ["C", 0.8333, 0.0, 0.4842], ["C", 0.6667, 0.1667, 0.4842], ["C", 0.8333, 0.5, 0.4842], ["C", 0.0, 0.8333, 0.4842], ["C", 0.0, 0.3333, 0.4842], ["Si", 0.1667, 0.6667, 0.4422], ["Si", 0.3333, 0.0, 0.4422], ["Si", 0.1667, 0.1667, 0.4422], ["Si", 0.3333, 0.5, 0.4422], ["Si", 0.5, 0.8333, 0.4422], ["Si", 0.5, 0.3333, 0.4422], ["Si", 0.6667, 0.6667, 0.4422], ["Si", 0.8333, 0.0, 0.4422], ["Si", 0.6667, 0.1667, 0.4422], ["Si", 0.8333, 0.5, 0.4422], ["Si", 0.0, 0.8333, 0.4422], ["Si", 0.0, 0.3333, 0.4422], ["C", 1.0, 0.5, 0.4283], ["C", 0.1667, 0.8333, 0.4283], ["C", 0.0, 0.0, 0.4283], ["C", 0.1667, 0.3333, 0.4283], ["C", 0.3333, 0.6667, 0.4283], ["C", 0.3333, 0.1667, 0.4283], ["C", 0.5, 0.5, 0.4283], ["C", 0.6667, 0.8333, 0.4283], ["C", 0.5, 1.0, 0.4283], ["C", 0.6667, 0.3333, 0.4283], ["C", 0.8333, 0.6667, 0.4283], ["C", 0.8333, 0.1667, 0.4283], ["Si", 1.0, 0.5, 0.3861], ["Si", 0.1667, 0.8333, 0.3861], ["Si", 0.0, 0.0, 0.3861], ["Si", 0.1667, 0.3333, 0.3861], ["Si", 0.3333, 0.6667, 0.3861], ["Si", 0.3333, 0.1667, 0.3861], ["Si", 0.5, 0.5, 0.3861], ["Si", 0.6667, 0.8333, 0.3861], ["Si", 0.5, 1.0, 0.3861], ["Si", 0.6667, 0.3333, 0.3861], ["Si", 0.8333, 0.6667, 0.3861], ["Si", 0.8333, 0.1667, 0.3861], ["C", 0.1667, 0.6667, 0.372], ["C", 0.3333, 0.0, 0.372], ["C", 0.1667, 0.1667, 0.372], ["C", 0.3333, 0.5, 0.372], ["C", 0.5, 0.8333, 0.372], ["C", 0.5, 0.3333, 0.372], ["C", 0.6667, 0.6667, 0.372], ["C", 0.8333, 0.0, 0.372], ["C", 0.6667, 0.1667, 0.372], ["C", 0.8333, 0.5, 0.372], ["C", 0.0, 0.8333, 0.372], ["C", 0.0, 0.3333, 0.372], ["H", 0.1667, 0.6667, 0.3482], ["H", 0.3333, 0.0, 0.3482], ["H", 0.1667, 0.1667, 0.3482], ["H", 0.3333, 0.5, 0.3482], ["H", 0.5, 0.8333, 0.3482], ["H", 0.5, 0.3333, 0.3482], ["H", 0.6667, 0.6667, 0.3482], ["H", 0.8333, 0.0, 0.3482], ["H", 0.6667, 0.1667, 0.3482], ["H", 0.8333, 0.5, 0.3482], ["H", 0.0, 0.8333, 0.3482], ["H", 0.0, 0.3333, 0.3482], ["Si", 0.9995, 0.5013, 0.9996], ["Si", 0.1728, 0.8317, 0.9999], ["Si", 0.0014, 0.0038, 0.0007], ["Si", 0.1677, 0.334, 0.0001], ["Si", 0.3349, 0.6674, 0.0009], ["Si", 0.3335, 0.1681, 0.9997], ["Si", 0.4994, 0.4998, 0.9995], ["Si", 0.6682, 0.8346, 0.0009], ["Si", 0.5028, 0.0007, 0.9994], ["Si", 0.6692, 0.3375, 0.9978], ["Si", 0.84, 0.6729, 0.999], ["Si", 0.8333, 0.1632, 0.9989], ["C", 0.1676, 0.6654, 0.0144], ["C", 0.3363, 0.0021, 0.0131], ["C", 0.1695, 0.1695, 0.0143], ["C", 0.3345, 0.5004, 0.0138], ["C", 0.5011, 0.8347, 0.0143], ["C", 0.5012, 0.3341, 0.0131], ["C", 0.6679, 0.6662, 0.0128], ["C", 0.8335, 0.0, 0.0148], ["C", 0.6686, 0.1693, 0.0125], ["C", 0.8336, 0.5025, 0.0132], ["C", 0.0063, 0.8367, 0.0135], ["C", 0.9996, 0.3324, 0.0128], ["Si", 0.1665, 0.6664, 0.0563], ["Si", 0.3338, 0.0005, 0.0558], ["Si", 0.1673, 0.1673, 0.0562], ["Si", 0.3335, 0.4999, 0.0561], ["Si", 0.5003, 0.8339, 0.0563], ["Si", 0.5004, 0.3335, 0.0557], ["Si", 0.6668, 0.6662, 0.0557], ["Si", 0.8332, 0.0003, 0.0564], ["Si", 0.6671, 0.1674, 0.0554], ["Si", 0.833, 0.5003, 0.0556], ["Si", 0.0012, 0.8336, 0.0558], ["Si", 0.9996, 0.3328, 0.0556], ["C", 0.1667, 0.5, 0.07], ["C", 0.3333, 0.8333, 0.07], ["C", 0.1667, 1.0, 0.07], ["C", 0.3333, 0.3333, 0.07], ["C", 0.5, 0.6667, 0.07], ["C", 0.5, 0.1667, 0.07], ["C", 0.6667, 0.5, 0.07], ["C", 0.8333, 0.8333, 0.07], ["C", 0.6667, 1.0, 0.07], ["C", 0.8333, 0.3333, 0.07], ["C", 0.0, 0.6667, 0.07], ["C", 0.0, 0.1667, 0.07], ["Si", 0.1667, 0.5, 0.1122], ["Si", 0.3333, 0.8333, 0.1122], ["Si", 0.1667, 1.0, 0.1122], ["Si", 0.3333, 0.3333, 0.1122], ["Si", 0.5, 0.6667, 0.1122], ["Si", 0.5, 0.1667, 0.1122], ["Si", 0.6667, 0.5, 0.1122], ["Si", 0.8333, 0.8333, 0.1122], ["Si", 0.6667, 1.0, 0.1122], ["Si", 0.8333, 0.3333, 0.1122], ["Si", 0.0, 0.6667, 0.1122], ["Si", 0.0, 0.1667, 0.1122], ["C", 0.1667, 0.6667, 0.1262], ["C", 0.3333, 0.0, 0.1262], ["C", 0.1667, 0.1667, 0.1262], ["C", 0.3333, 0.5, 0.1262], ["C", 0.5, 0.8333, 0.1262], ["C", 0.5, 0.3333, 0.1262], ["C", 0.6667, 0.6667, 0.1262], ["C", 0.8333, 0.0, 0.1262], ["C", 0.6667, 0.1667, 0.1262], ["C", 0.8333, 0.5, 0.1262], ["C", 0.0, 0.8333, 0.1262], ["C", 0.0, 0.3333, 0.1262], ["Si", 0.1667, 0.6667, 0.1683], ["Si", 0.3333, 0.0, 0.1683], ["Si", 0.1667, 0.1667, 0.1683], ["Si", 0.3333, 0.5, 0.1683], ["Si", 0.5, 0.8333, 0.1683], ["Si", 0.5, 0.3333, 0.1683], ["Si", 0.6667, 0.6667, 0.1683], ["Si", 0.8333, 0.0, 0.1683], ["Si", 0.6667, 0.1667, 0.1683], ["Si", 0.8333, 0.5, 0.1683], ["Si", 0.0, 0.8333, 0.1683], ["Si", 0.0, 0.3333, 0.1683], ["C", 1.0, 0.5, 0.1822], ["C", 0.1667, 0.8333, 0.1822], ["C", 0.0, 0.0, 0.1822], ["C", 0.1667, 0.3333, 0.1822], ["C", 0.3333, 0.6667, 0.1822], ["C", 0.3333, 0.1667, 0.1822], ["C", 0.5, 0.5, 0.1822], ["C", 0.6667, 0.8333, 0.1822], ["C", 0.5, 1.0, 0.1822], ["C", 0.6667, 0.3333, 0.1822], ["C", 0.8333, 0.6667, 0.1822], ["C", 0.8333, 0.1667, 0.1822], ["Si", 1.0, 0.5, 0.2243], ["Si", 0.1667, 0.8333, 0.2243], ["Si", 0.0, 0.0, 0.2243], ["Si", 0.1667, 0.3333, 0.2243], ["Si", 0.3333, 0.6667, 0.2243], ["Si", 0.3333, 0.1667, 0.2243], ["Si", 0.5, 0.5, 0.2243], ["Si", 0.6667, 0.8333, 0.2243], ["Si", 0.5, 1.0, 0.2243], ["Si", 0.6667, 0.3333, 0.2243], ["Si", 0.8333, 0.6667, 0.2243], ["Si", 0.8333, 0.1667, 0.2243], ["C", 0.1667, 0.6667, 0.2384], ["C", 0.3333, 0.0, 0.2384], ["C", 0.1667, 0.1667, 0.2384], ["C", 0.3333, 0.5, 0.2384], ["C", 0.5, 0.8333, 0.2384], ["C", 0.5, 0.3333, 0.2384], ["C", 0.6667, 0.6667, 0.2384], ["C", 0.8333, 0.0, 0.2384], ["C", 0.6667, 0.1667, 0.2384], ["C", 0.8333, 0.5, 0.2384], ["C", 0.0, 0.8333, 0.2384], ["C", 0.0, 0.3333, 0.2384], ["H", 0.1667, 0.6667, 0.2622], ["H", 0.3333, 0.0, 0.2622], ["H", 0.1667, 0.1667, 0.2622], ["H", 0.3333, 0.5, 0.2622], ["H", 0.5, 0.8333, 0.2622], ["H", 0.5, 0.3333, 0.2622], ["H", 0.6667, 0.6667, 0.2622], ["H", 0.8333, 0.0, 0.2622], ["H", 0.6667, 0.1667, 0.2622], ["H", 0.8333, 0.5, 0.2622], ["H", 0.0, 0.8333, 0.2622], ["H", 0.0, 0.3333, 0.2622], ["O", 0.2577, 0.0612, 0.8051], ["O", 0.489, 0.3572, 0.9122], ["La", 0.0474, 0.2737, 0.7536], ["La", 0.0292, 0.9203, 0.6814], ["O", 0.0986, 0.7371, 0.7642], ["La", 0.5411, 0.5032, 0.8254], ["O", 0.3304, 0.1759, 0.9621], ["O", 0.8545, 0.6906, 0.9627], ["O", 0.3955, 0.9499, 0.752], ["O", 0.0054, 0.2529, 0.8767], ["O", 0.8909, 0.8919, 0.8076], ["O", 0.7847, 0.5309, 0.7497], ["O", 0.7439, 0.0173, 0.8463], ["O", 0.8367, 0.1739, 0.6459], ["Ta", 0.2165, 0.8292, 0.7325], ["O", 0.9962, 0.5035, 0.9636], ["O", 0.51, 0.016, 0.6471], ["O", 0.8224, 0.2858, 0.6939], ["O", 0.8171, 0.6734, 0.6501], ["O", 0.9249, 0.3868, 0.7794], ["Ta", 0.6141, 0.0066, 0.7499], ["La", 0.7195, 0.549, 0.925], ["O", 0.3366, 0.6737, 0.9645], ["La", 0.7898, 0.2392, 0.8593], ["La", 0.0661, 0.9109, 0.9317], ["O", 0.5714, 0.7412, 0.8362], ["O", 0.7333, 0.1479, 0.9094], ["O", 0.0902, 0.0581, 0.8524], ["La", 0.3905, 0.1736, 0.7588], ["O", 0.2569, 0.5583, 0.7632], ["Ta", 0.9007, 0.5939, 0.8594], ["O", 0.583, 0.9728, 0.7942], ["O", 0.0598, 0.0477, 0.7621], ["O", 0.8269, 0.1466, 0.9621], ["O", 0.0391, 0.1879, 0.6991], ["Ta", 0.6176, 0.1511, 0.6781], ["Ta", 0.0806, 0.0607, 0.8042], ["O", 0.0061, 0.4997, 0.6476], ["O", 0.0431, 0.7485, 0.8351], ["O", 0.7924, 0.4969, 0.8177], ["Ta", 0.9953, 0.2959, 0.674], ["O", 0.5177, 0.0524, 0.8543], ["La", 0.2578, 0.9409, 0.8562], ["La", 0.1235, 0.6067, 0.8052], ["O", 0.056, 0.7113, 0.7], ["O", 0.0955, 0.2414, 0.8029], ["Ta", 0.331, 0.3334, 0.9366], ["O", 0.6546, 0.8153, 0.6471], ["La", 0.8203, 0.5058, 0.6956], ["O", 0.5588, 0.8021, 0.7467], ["O", 0.1612, 0.8083, 0.6475], ["O", 0.212, 0.1508, 0.9077], ["Ta", 0.5406, 0.9035, 0.8323], ["Ta", 0.3266, 0.793, 0.9334], ["La", 0.0237, 0.401, 0.9244], ["O", 0.6702, 0.8436, 0.9645], ["Ta", 0.4235, 0.5818, 0.7455], ["O", 0.1543, 0.3346, 0.6461], ["La", 0.3656, 0.3279, 0.6828], ["O", 0.5063, 0.2052, 0.6992], ["O", 0.519, 0.863, 0.9158], ["O", 0.5024, 0.9943, 0.9625], ["O", 0.2072, 0.9906, 0.7201], ["O", 0.4837, 0.4859, 0.9621], ["O", 0.7166, 0.5993, 0.863], ["O", 0.6118, 0.4974, 0.6931], ["O", 0.8086, 0.054, 0.7532], ["O", 0.1138, 0.4791, 0.6951], ["La", 0.8215, 0.8623, 0.8601], ["O", 0.6647, 0.3436, 0.9611], ["O", 0.3355, 0.3731, 0.7369], ["O", 0.9617, 0.7459, 0.8904], ["O", 0.1947, 0.6469, 0.9104], ["O", 0.7896, 0.7865, 0.7037], ["O", 0.9931, 0.4844, 0.8486], ["O", 0.1925, 0.8277, 0.9631], ["O", 0.3304, 0.7924, 0.8315], ["O", 0.3206, 0.3545, 0.8484], ["O", 0.6114, 0.0183, 0.7068], ["O", 0.3104, 0.1569, 0.6472], ["Ta", 0.6307, 0.6746, 0.6774], ["Ta", 0.7501, 0.398, 0.7789], ["O", 0.8283, 0.9338, 0.9108], ["O", 0.4639, 0.621, 0.7015], ["O", 0.4976, 0.5176, 0.646], ["Ta", 0.7132, 0.982, 0.9332], ["La", 0.7959, 0.8209, 0.7597], ["La", 0.5254, 0.1592, 0.9244], ["O", 0.1799, 0.3375, 0.963], ["O", 0.2517, 0.4031, 0.907], ["O", 0.6479, 0.2092, 0.7568], ["O", 0.6696, 0.3197, 0.6484], ["Ta", 0.1738, 0.2445, 0.8746], ["O", 0.9908, 0.0197, 0.6441], ["O", 0.0023, 0.0163, 0.9652], ["O", 0.316, 0.7683, 0.7038], ["Ta", 0.1857, 0.6637, 0.6735], ["O", 0.3168, 0.6625, 0.6455], ["O", 0.8216, 0.444, 0.8932], ["O", 0.5562, 0.5918, 0.7737], ["O", 0.5487, 0.3354, 0.7913], ["O", 0.3066, 0.9434, 0.9105]]}, "structure_after_r2scan": {"lattice_angstrom": [[9.228, 5.328, 0.0], [-9.228, 5.328, 0.0], [0.0, 0.0, 44.894]], "sites_fractional": [["Si", 0.9984, 0.4988, 0.6106], ["Si", 0.1662, 0.829, 0.6106], ["Si", 0.9965, 0.0036, 0.6092], ["Si", 0.1647, 0.3324, 0.6091], ["Si", 0.3318, 0.6652, 0.6089], ["Si", 0.3264, 0.1623, 0.6117], ["Si", 0.4996, 0.5016, 0.6099], ["Si", 0.6641, 0.8309, 0.6104], ["Si", 0.4997, 0.0009, 0.6104], ["Si", 0.6661, 0.3309, 0.612], ["Si", 0.8297, 0.6676, 0.6127], ["Si", 0.8308, 0.1646, 0.6094], ["C", 0.1643, 0.6639, 0.5958], ["C", 0.3313, 0.9979, 0.5973], ["C", 0.1654, 0.1672, 0.5956], ["C", 0.3322, 0.499, 0.5961], ["C", 0.4986, 0.8333, 0.5968], ["C", 0.498, 0.3312, 0.5982], ["C", 0.6664, 0.6665, 0.5962], ["C", 0.828, 0.9978, 0.5958], ["C", 0.6654, 0.1665, 0.5962], ["C", 0.8316, 0.5007, 0.5983], ["C", 0.9991, 0.833, 0.598], ["C", 0.9977, 0.3327, 0.5962], ["Si", 0.1659, 0.666, 0.5541], ["Si", 0.3328, 0.9996, 0.5548], ["Si", 0.1668, 0.1669, 0.5541], ["Si", 0.3331, 0.4996, 0.5541], ["Si", 0.5, 0.8336, 0.5544], ["Si", 0.4997, 0.3326, 0.5552], ["Si", 0.6671, 0.6667, 0.5544], ["Si", 0.8319, 0.9993, 0.5541], ["Si", 0.6663, 0.1667, 0.5544], ["Si", 0.8328, 0.5003, 0.5552], ["Si", 0.9996, 0.8328, 0.555], ["Si", 0.9995, 0.3332, 0.5542], ["C", 0.1667, 0.5, 0.5404], ["C", 0.3333, 0.8333, 0.5404], ["C", 0.1667, 1.0, 0.5404], ["C", 0.3333, 0.3333, 0.5404], ["C", 0.5, 0.6667, 0.5404], ["C", 0.5, 0.1667, 0.5404], ["C", 0.6667, 0.5, 0.5404], ["C", 0.8333, 0.8333, 0.5404], ["C", 0.6667, 1.0, 0.5404], ["C", 0.8333, 0.3333, 0.5404], ["C", 0.0, 0.6667, 0.5404], ["C", 0.0, 0.1667, 0.5404], ["Si", 0.1667, 0.5, 0.4982], ["Si", 0.3333, 0.8333, 0.4982], ["Si", 0.1667, 1.0, 0.4982], ["Si", 0.3333, 0.3333, 0.4982], ["Si", 0.5, 0.6667, 0.4982], ["Si", 0.5, 0.1667, 0.4982], ["Si", 0.6667, 0.5, 0.4982], ["Si", 0.8333, 0.8333, 0.4982], ["Si", 0.6667, 1.0, 0.4982], ["Si", 0.8333, 0.3333, 0.4982], ["Si", 0.0, 0.6667, 0.4982], ["Si", 0.0, 0.1667, 0.4982], ["C", 0.1667, 0.6667, 0.4842], ["C", 0.3333, 0.0, 0.4842], ["C", 0.1667, 0.1667, 0.4842], ["C", 0.3333, 0.5, 0.4842], ["C", 0.5, 0.8333, 0.4842], ["C", 0.5, 0.3333, 0.4842], ["C", 0.6667, 0.6667, 0.4842], ["C", 0.8333, 0.0, 0.4842], ["C", 0.6667, 0.1667, 0.4842], ["C", 0.8333, 0.5, 0.4842], ["C", 0.0, 0.8333, 0.4842], ["C", 0.0, 0.3333, 0.4842], ["Si", 0.1667, 0.6667, 0.4422], ["Si", 0.3333, 0.0, 0.4422], ["Si", 0.1667, 0.1667, 0.4422], ["Si", 0.3333, 0.5, 0.4422], ["Si", 0.5, 0.8333, 0.4422], ["Si", 0.5, 0.3333, 0.4422], ["Si", 0.6667, 0.6667, 0.4422], ["Si", 0.8333, 0.0, 0.4422], ["Si", 0.6667, 0.1667, 0.4422], ["Si", 0.8333, 0.5, 0.4422], ["Si", 0.0, 0.8333, 0.4422], ["Si", 0.0, 0.3333, 0.4422], ["C", 1.0, 0.5, 0.4283], ["C", 0.1667, 0.8333, 0.4283], ["C", 0.0, 0.0, 0.4283], ["C", 0.1667, 0.3333, 0.4283], ["C", 0.3333, 0.6667, 0.4283], ["C", 0.3333, 0.1667, 0.4283], ["C", 0.5, 0.5, 0.4283], ["C", 0.6667, 0.8333, 0.4283], ["C", 0.5, 1.0, 0.4283], ["C", 0.6667, 0.3333, 0.4283], ["C", 0.8333, 0.6667, 0.4283], ["C", 0.8333, 0.1667, 0.4283], ["Si", 1.0, 0.5, 0.3861], ["Si", 0.1667, 0.8333, 0.3861], ["Si", 0.0, 0.0, 0.3861], ["Si", 0.1667, 0.3333, 0.3861], ["Si", 0.3333, 0.6667, 0.3861], ["Si", 0.3333, 0.1667, 0.3861], ["Si", 0.5, 0.5, 0.3861], ["Si", 0.6667, 0.8333, 0.3861], ["Si", 0.5, 1.0, 0.3861], ["Si", 0.6667, 0.3333, 0.3861], ["Si", 0.8333, 0.6667, 0.3861], ["Si", 0.8333, 0.1667, 0.3861], ["C", 0.1667, 0.6667, 0.372], ["C", 0.3333, 0.0, 0.372], ["C", 0.1667, 0.1667, 0.372], ["C", 0.3333, 0.5, 0.372], ["C", 0.5, 0.8333, 0.372], ["C", 0.5, 0.3333, 0.372], ["C", 0.6667, 0.6667, 0.372], ["C", 0.8333, 0.0, 0.372], ["C", 0.6667, 0.1667, 0.372], ["C", 0.8333, 0.5, 0.372], ["C", 0.0, 0.8333, 0.372], ["C", 0.0, 0.3333, 0.372], ["H", 0.1667, 0.6667, 0.3482], ["H", 0.3333, 0.0, 0.3482], ["H", 0.1667, 0.1667, 0.3482], ["H", 0.3333, 0.5, 0.3482], ["H", 0.5, 0.8333, 0.3482], ["H", 0.5, 0.3333, 0.3482], ["H", 0.6667, 0.6667, 0.3482], ["H", 0.8333, 0.0, 0.3482], ["H", 0.6667, 0.1667, 0.3482], ["H", 0.8333, 0.5, 0.3482], ["H", 0.0, 0.8333, 0.3482], ["H", 0.0, 0.3333, 0.3482], ["Si", 0.9995, 0.5001, 0.9996], ["Si", 0.1725, 0.8312, 0.0001], ["Si", 0.0015, 0.0027, 0.0007], ["Si", 0.1679, 0.3332, 0.0003], ["Si", 0.3351, 0.6671, 0.0012], ["Si", 0.3339, 0.1675, 0.0001], ["Si", 0.4997, 0.4994, 0.9999], ["Si", 0.668, 0.8339, 0.0012], ["Si", 0.5022, 0.0, 0.9998], ["Si", 0.6696, 0.3368, 0.9982], ["Si", 0.8397, 0.6718, 0.9993], ["Si", 0.8331, 0.1617, 0.999], ["C", 0.1675, 0.6647, 0.0145], ["C", 0.3359, 0.0014, 0.0134], ["C", 0.1692, 0.1686, 0.0144], ["C", 0.3346, 0.5002, 0.014], ["C", 0.5013, 0.8342, 0.0145], ["C", 0.5016, 0.3337, 0.0134], ["C", 0.668, 0.6659, 0.0131], ["C", 0.8339, 0.9992, 0.0149], ["C", 0.6689, 0.1684, 0.0126], ["C", 0.8342, 0.502, 0.0134], ["C", 0.006, 0.8359, 0.0136], ["C", 0.9996, 0.3313, 0.0128], ["Si", 0.1664, 0.6662, 0.0562], ["Si", 0.3337, 0.0004, 0.0558], ["Si", 0.1672, 0.1671, 0.0562], ["Si", 0.3335, 0.4999, 0.0561], ["Si", 0.5002, 0.8338, 0.0563], ["Si", 0.5004, 0.3334, 0.0557], ["Si", 0.6668, 0.6661, 0.0557], ["Si", 0.8333, 0.0001, 0.0563], ["Si", 0.6672, 0.1671, 0.0554], ["Si", 0.8332, 0.5002, 0.0556], ["Si", 0.0013, 0.8335, 0.0558], ["Si", 0.9995, 0.3325, 0.0555], ["C", 0.1667, 0.5, 0.07], ["C", 0.3333, 0.8333, 0.07], ["C", 0.1667, 1.0, 0.07], ["C", 0.3333, 0.3333, 0.07], ["C", 0.5, 0.6667, 0.07], ["C", 0.5, 0.1667, 0.07], ["C", 0.6667, 0.5, 0.07], ["C", 0.8333, 0.8333, 0.07], ["C", 0.6667, 1.0, 0.07], ["C", 0.8333, 0.3333, 0.07], ["C", 0.0, 0.6667, 0.07], ["C", 0.0, 0.1667, 0.07], ["Si", 0.1667, 0.5, 0.1122], ["Si", 0.3333, 0.8333, 0.1122], ["Si", 0.1667, 1.0, 0.1122], ["Si", 0.3333, 0.3333, 0.1122], ["Si", 0.5, 0.6667, 0.1122], ["Si", 0.5, 0.1667, 0.1122], ["Si", 0.6667, 0.5, 0.1122], ["Si", 0.8333, 0.8333, 0.1122], ["Si", 0.6667, 1.0, 0.1122], ["Si", 0.8333, 0.3333, 0.1122], ["Si", 0.0, 0.6667, 0.1122], ["Si", 0.0, 0.1667, 0.1122], ["C", 0.1667, 0.6667, 0.1262], ["C", 0.3333, 0.0, 0.1262], ["C", 0.1667, 0.1667, 0.1262], ["C", 0.3333, 0.5, 0.1262], ["C", 0.5, 0.8333, 0.1262], ["C", 0.5, 0.3333, 0.1262], ["C", 0.6667, 0.6667, 0.1262], ["C", 0.8333, 0.0, 0.1262], ["C", 0.6667, 0.1667, 0.1262], ["C", 0.8333, 0.5, 0.1262], ["C", 0.0, 0.8333, 0.1262], ["C", 0.0, 0.3333, 0.1262], ["Si", 0.1667, 0.6667, 0.1683], ["Si", 0.3333, 0.0, 0.1683], ["Si", 0.1667, 0.1667, 0.1683], ["Si", 0.3333, 0.5, 0.1683], ["Si", 0.5, 0.8333, 0.1683], ["Si", 0.5, 0.3333, 0.1683], ["Si", 0.6667, 0.6667, 0.1683], ["Si", 0.8333, 0.0, 0.1683], ["Si", 0.6667, 0.1667, 0.1683], ["Si", 0.8333, 0.5, 0.1683], ["Si", 0.0, 0.8333, 0.1683], ["Si", 0.0, 0.3333, 0.1683], ["C", 1.0, 0.5, 0.1822], ["C", 0.1667, 0.8333, 0.1822], ["C", 0.0, 0.0, 0.1822], ["C", 0.1667, 0.3333, 0.1822], ["C", 0.3333, 0.6667, 0.1822], ["C", 0.3333, 0.1667, 0.1822], ["C", 0.5, 0.5, 0.1822], ["C", 0.6667, 0.8333, 0.1822], ["C", 0.5, 1.0, 0.1822], ["C", 0.6667, 0.3333, 0.1822], ["C", 0.8333, 0.6667, 0.1822], ["C", 0.8333, 0.1667, 0.1822], ["Si", 1.0, 0.5, 0.2243], ["Si", 0.1667, 0.8333, 0.2243], ["Si", 0.0, 0.0, 0.2243], ["Si", 0.1667, 0.3333, 0.2243], ["Si", 0.3333, 0.6667, 0.2243], ["Si", 0.3333, 0.1667, 0.2243], ["Si", 0.5, 0.5, 0.2243], ["Si", 0.6667, 0.8333, 0.2243], ["Si", 0.5, 1.0, 0.2243], ["Si", 0.6667, 0.3333, 0.2243], ["Si", 0.8333, 0.6667, 0.2243], ["Si", 0.8333, 0.1667, 0.2243], ["C", 0.1667, 0.6667, 0.2384], ["C", 0.3333, 0.0, 0.2384], ["C", 0.1667, 0.1667, 0.2384], ["C", 0.3333, 0.5, 0.2384], ["C", 0.5, 0.8333, 0.2384], ["C", 0.5, 0.3333, 0.2384], ["C", 0.6667, 0.6667, 0.2384], ["C", 0.8333, 0.0, 0.2384], ["C", 0.6667, 0.1667, 0.2384], ["C", 0.8333, 0.5, 0.2384], ["C", 0.0, 0.8333, 0.2384], ["C", 0.0, 0.3333, 0.2384], ["H", 0.1667, 0.6667, 0.2622], ["H", 0.3333, 0.0, 0.2622], ["H", 0.1667, 0.1667, 0.2622], ["H", 0.3333, 0.5, 0.2622], ["H", 0.5, 0.8333, 0.2622], ["H", 0.5, 0.3333, 0.2622], ["H", 0.6667, 0.6667, 0.2622], ["H", 0.8333, 0.0, 0.2622], ["H", 0.6667, 0.1667, 0.2622], ["H", 0.8333, 0.5, 0.2622], ["H", 0.0, 0.8333, 0.2622], ["H", 0.0, 0.3333, 0.2622], ["O", 0.2688, 0.0661, 0.8066], ["O", 0.4924, 0.355, 0.913], ["La", 0.0608, 0.2766, 0.754], ["La", 0.0437, 0.9209, 0.6796], ["O", 0.1082, 0.7377, 0.7648], ["La", 0.5444, 0.4989, 0.8247], ["O", 0.332, 0.1752, 0.9625], ["O", 0.8537, 0.6888, 0.963], ["O", 0.404, 0.9484, 0.7512], ["O", 0.0097, 0.2497, 0.8777], ["O", 0.9032, 0.895, 0.8068], ["O", 0.7961, 0.533, 0.7491], ["O", 0.7488, 0.011, 0.8462], ["O", 0.8344, 0.1713, 0.6464], ["Ta", 0.2221, 0.8261, 0.7324], ["O", 0.9956, 0.4991, 0.9637], ["O", 0.5108, 0.0134, 0.647], ["O", 0.8274, 0.2828, 0.6943], ["O", 0.82, 0.673, 0.6499], ["O", 0.9331, 0.386, 0.7787], ["Ta", 0.624, 0.0067, 0.7492], ["La", 0.7242, 0.5486, 0.9252], ["O", 0.3375, 0.6743, 0.9648], ["La", 0.7956, 0.2339, 0.859], ["La", 0.0664, 0.9089, 0.9314], ["O", 0.5774, 0.7369, 0.8358], ["O", 0.7374, 0.1425, 0.9092], ["O", 0.0955, 0.0545, 0.8534], ["La", 0.3928, 0.1675, 0.7589], ["O", 0.2704, 0.5575, 0.7644], ["Ta", 0.9032, 0.5871, 0.8601], ["O", 0.5917, 0.9707, 0.7934], ["O", 0.085, 0.0639, 0.763], ["O", 0.8266, 0.1429, 0.9622], ["O", 0.0482, 0.1878, 0.6995], ["Ta", 0.6244, 0.148, 0.6775], ["Ta", 0.091, 0.0663, 0.8052], ["O", 0.0083, 0.499, 0.648], ["O", 0.0495, 0.7452, 0.8371], ["O", 0.801, 0.4904, 0.8174], ["Ta", 0.9999, 0.2911, 0.6741], ["O", 0.5248, 0.0488, 0.8534], ["La", 0.2687, 0.9418, 0.8554], ["La", 0.1263, 0.6026, 0.8057], ["O", 0.0614, 0.7098, 0.7001], ["O", 0.097, 0.2433, 0.8048], ["Ta", 0.3341, 0.3328, 0.9374], ["O", 0.6577, 0.8161, 0.6471], ["La", 0.8262, 0.5025, 0.6948], ["O", 0.5698, 0.8029, 0.7468], ["O", 0.1649, 0.8071, 0.6476], ["O", 0.2109, 0.1511, 0.9091], ["Ta", 0.5474, 0.8994, 0.8312], ["Ta", 0.3281, 0.7943, 0.9338], ["La", 0.0303, 0.3996, 0.9248], ["O", 0.67, 0.8417, 0.9649], ["Ta", 0.4354, 0.5825, 0.7454], ["O", 0.1573, 0.3337, 0.6461], ["La", 0.3769, 0.3296, 0.6829], ["O", 0.5149, 0.204, 0.699], ["O", 0.521, 0.8593, 0.9168], ["O", 0.4998, 0.9933, 0.9629], ["O", 0.2113, 0.9872, 0.7201], ["O", 0.485, 0.4858, 0.9625], ["O", 0.7209, 0.5948, 0.8615], ["O", 0.6208, 0.4989, 0.693], ["O", 0.8193, 0.0552, 0.7528], ["O", 0.116, 0.4743, 0.6951], ["La", 0.8275, 0.8572, 0.8593], ["O", 0.6669, 0.343, 0.9616], ["O", 0.3474, 0.3734, 0.737], ["O", 0.9549, 0.732, 0.8923], ["O", 0.1967, 0.6474, 0.9109], ["O", 0.8013, 0.7892, 0.7033], ["O", 0.9978, 0.4793, 0.8491], ["O", 0.1922, 0.8274, 0.9632], ["O", 0.3369, 0.7875, 0.8312], ["O", 0.3299, 0.3487, 0.8492], ["O", 0.6179, 0.0147, 0.7061], ["O", 0.3073, 0.1522, 0.6478], ["Ta", 0.6423, 0.6782, 0.677], ["Ta", 0.7578, 0.3974, 0.7779], ["O", 0.8263, 0.9202, 0.9109], ["O", 0.4766, 0.6236, 0.7016], ["O", 0.5018, 0.5168, 0.6463], ["Ta", 0.7164, 0.9769, 0.933], ["La", 0.8059, 0.821, 0.7589], ["La", 0.5334, 0.1608, 0.9251], ["O", 0.1807, 0.3363, 0.9632], ["O", 0.2584, 0.4044, 0.907], ["O", 0.6557, 0.2066, 0.7567], ["O", 0.6733, 0.32, 0.6486], ["Ta", 0.1799, 0.2443, 0.8753], ["O", 0.9882, 0.0195, 0.6445], ["O", 0.0031, 0.0132, 0.9651], ["O", 0.3175, 0.7577, 0.7045], ["Ta", 0.1887, 0.6597, 0.6734], ["O", 0.3213, 0.6618, 0.6456], ["O", 0.8198, 0.4347, 0.8931], ["O", 0.5713, 0.5945, 0.773], ["O", 0.5561, 0.3346, 0.7903], ["O", 0.3114, 0.9461, 0.9105]]}, "definitions": "The barrier for holes is the channel's valence edge less the insulator's, and that for electrons is the insulator's conduction edge less the channel's. By our own rule, the glass's valence edge passes over one filled level for every 20 anions, which in oxides usually puts it 0.2 to 0.7 eV under the highest, and with nitrogen can put it further. Its conduction edge passes over up to as many empty levels that are spread over fewer than ten atoms.", "run_times": ["r²SCAN and HSE06 on the channel's crystal (8 atoms): 8 s on 16 vCPUs (Intel Xeon).", "melt, quench and vibrations of the glass with PET-MAD, 6 runs (96 atoms): 707 to 2,110 s each on 4 vCPUs (AMD EPYC, Intel Xeon).", "r²SCAN relaxation of the glass in the DFT code, 6 runs (96 atoms): 249 to 568 s each on 16 vCPUs (AMD EPYC).", "levels of the glass in the DFT code, once with HSE06 and twice with dielectric-dependent PBE0, 6 runs (96 atoms): 239 to 573 s each on 16 vCPUs (AMD EPYC, Intel Xeon).", "melt and quench of the insulator on the channel with PET-MAD, 10 runs (270 atoms): 1,051 to 1,424 s each on 16 vCPUs (AMD EPYC).", "r²SCAN relaxation of the stack in the DFT code, 10 runs (366 atoms): 294 to 514 s each on 16 vCPUs (AMD EPYC, Intel Xeon)."]}